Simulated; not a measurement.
{"formula": "Mg4Sb2N", "space_group": "I4/mmm", "property": "electric field gradients and quadrupole couplings", "method": {"name": "r²SCAN", "program": "dft", "known_error": "In our tests on 74 crystals, 83 quadrupole couplings of various elements lay typically 10% from the measured ones, and within 25% four times in five, though small ones can be far off."}, "notes": ["The gradients are for atoms at rest. Vzz is the tensor's principal value of largest size. A coupling is the size of eQVzz/h, for the isotope's tabulated quadrupole moment Q (Stone, IAEA, INDC(NDS)-0833, 2021). A site's number counts its element's sites in the structure's order.", "Spin–orbit coupling is left out, which can move the gradients at and beside Sb. In our tests it moved some heavy elements' by next to nothing, and Bi's in Bi₂Se₃ by over half."], "caution": "Some of these results are doubtful; see the notes after them.", "structure": {"cell": {"a": 4.308, "c": 14.584}, "sites": [["Mg", "4c", 0, 0.5, 0], ["Mg", "4e", 0, 0, 0.1476], ["Sb", "4e", 0, 0, 0.3476], ["N", "2a", 0, 0, 0]], "relaxed_in": "r²SCAN", "starting_structure": "a calculated one from the Alexandria database"}, "values": {"sites": {"Mg1": {"Vzz_1e21_V_per_m2": -3.81, "asymmetry": 0.04, "isotope": "25Mg", "quadrupole_coupling_size_MHz": 18.3, "highest_NQR_line_MHz": 5.49}, "Mg2": {"Vzz_1e21_V_per_m2": -2.18, "asymmetry": 0.0, "isotope": "25Mg", "quadrupole_coupling_size_MHz": 10.5, "highest_NQR_line_MHz": 3.14}, "Sb": {"Vzz_1e21_V_per_m2": -2.81, "asymmetry": 0.0, "Vzz_axis": "along c (towards a neighbouring Mg)", "isotope": "121Sb", "quadrupole_coupling_size_MHz": 36.8, "highest_NQR_line_MHz": 11.1}, "N": {"Vzz_1e21_V_per_m2": 0.02}}}, "ground_state": {"method": "r²SCAN", "program": "dft", "energy_above_hull_meV_per_atom": 80, "magnetic_order": "none"}, "notes_on_the_results": {"notes": ["At Sb, a coarser mesh of k-points changes the gradient by 5%.", "By Löwdin's projections, Sb's p orbital along the axis of Vzz holds 1.57 electrons, and the two across it 1.55 each on average. These counts move charge from anions to cations, so they compare only between sites with like neighbours, and to about 0.03 electron. In our tests an imbalance of under 0.2 electron followed the gradient poorly.", "At Mg1, Mg2 and N, a coarser mesh of k-points may change the gradient by up to a quarter, or by 0.04 × 10²¹ V/m² where it is small.", "At N the asymmetry comes out as 0.00, and 14N's coupling and highest NQR line as 0.012 and 0.009 MHz. Only Vzz is given as a value, and it shows only that the gradient is near zero, since in a metal so small a one may be mostly the k-mesh's noise."]}, "run_times": {"this_property": ["r²SCAN single point with electric field gradients (7 atoms, 3,087 k-points): 10 s on 16 vCPUs (AMD EPYC).", "r²SCAN single point with electric field gradients (7 atoms, 1,728 k-points): 19 s on 4 vCPUs (AMD EPYC).", "r²SCAN single point (7 atoms, 800 k-points): 15 s on 4 vCPUs (AMD EPYC).", "Together these used 4.9 vCPU-minutes."]}}